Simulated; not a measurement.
{"reaction": "TaF4(NEtMe) → TaF4 + NEtMe", "what": "Loss of NEtMe from (ethylmethylamido)tetrafluorotantalum as a radical, in the gas", "ligands": {"NEtMe": "ethylmethylamido"}, "about": "Each species is calculated as one uncharged molecule in vacuum, in its lowest form found, whatever its form in a real solid, liquid or vapour. Molecules are chosen to fill series, and some have never been made.", "series": ["Loss of X from TaF4X as a radical, in the gas", "Loss of NEtMe from Ta(NEtMe)Z4 as a radical, in the gas"], "method": {"program": "The DFT code, in Gaussian basis sets, with all electrons and scalar relativity (X2C).", "structures": "Shapes, conformers and spins were searched with the learned potential OrbMol-v2. The lowest few of each spin were then relaxed in PBE0-D3(BJ), which also gave the harmonic vibrations. That used x2c-TZVPPall on C and H, and the energies' basis on other atoms.", "energies": "Single points on those structures, each with a search for lower electronic states, in x2c-TZVPPall (quadruple zeta from K on) with added diffuse functions, and with no counterpoise correction. Open shells are unrestricted, and so is a singlet where that lowers it. Each species has the spin that is lowest in ωB97M-V, which is the main method. ωB97M(2) is a double hybrid. Its second-order term can fail badly for a partly filled d shell, above all in the first row.", "CCSD(T)": "On restricted Hartree–Fock orbitals, in x2c-TZVPPall, plus MP2's change on going to x2c-QZVPPall with added diffuse functions. Hf to Hg instead have cc-pwCVTZ-PP and cc-pwCVQZ-PP, with core potentials. The valence is correlated, with any shells just under it, and the rest is frozen. It isn't extrapolated to a complete basis.", "thermal_terms": "An ideal gas at 1 bar, of rigid rotors with PBE0-D3(BJ)'s unscaled harmonic vibrations. The entropy of modes under about 100 cm⁻¹ is damped by Grimme's formula. Only one conformer counts, so entropies and free energies of floppy molecules are rough. All the methods share these terms, and the spin–orbit shift.", "charges_and_bond_orders": "Intrinsic charges and spin populations come from the DFT code's own form of intrinsic atomic orbitals, and bond orders are Wiberg–Mayer indices in similar orbitals.", "spin_orbit_coupling": "Its shift is that of self-consistent two-component PBE0, in a triple-zeta basis with spin–orbit core potentials on heavy atoms. A light degenerate radical has its first-order lowering instead, and a free F, Cl or Br atom has its hydride's shift plus that lowering (an atom's from the DFT code's built-in PBE atom)."}, "check_against_measurements": "This reaction counts as unchecked, as the check had too few cases like it. On 30 measured transition metals' bond enthalpies (nearly all to F, Cl or methyl, and none of them to Zr or Hf), ωB97M-V is off by a mean of 18 kJ/mol (4.8%), and passes the marks that were set beforehand.", "check_of_the_search": "Of 139 random reactions that were searched again, with 2.5 times the effort and other random starts, 0 of 263 species and 2 of 32 saddles came out over 4 kJ/mol lower. The largest fall in a barrier was 41 kJ/mol (13%). The reaction enthalpies moved by a mean of 0.1 kJ/mol (0.04%). That leaves out 1 whose repeat hadn't ended.", "products_less_reactants": {"enthalpy_at_298_K_kJ_per_mol": {"ωB97M-V": 351.6, "PBE0-D3(BJ)": 344.3, "r²SCAN-D4": 341.6, "ωB97M(2)": 367.3, "CCSD(T)": 368.0}, "agreement": "The 5 values agree on its sign. They span 26 kJ/mol, or 8% of ωB97M-V's.", "its_parts_kJ_per_mol": {"ωB97M-V electronic energy": 365.4, "spin–orbit shift": -0.9, "PBE0-D3(BJ) zero-point energy": -14.5, "heating to 298 K": 1.5}, "PBE0-D3(BJ)_entropy_at_298_K_J_per_mol_K": 186, "ωB97M-V_Gibbs_energy_at_1_bar_kJ_per_mol": {"298 K": 296, "500 K": 257, "700 K": 219}, "D3(BJ)_dispersion's_part_of_PBE0's_value_kJ_per_mol": 15.3}, "the_broken_bond_in_PBE0-D3(BJ)": {"ligand": "NEtMe", "distances_Å": {"Ta–N": 1.919}, "bond_order": 1.15, "relaxed_force_constant_N_per_m": 395, "ligand's_intrinsic_charge_e": -0.13, "ligand's_Bader_charge_e": -0.36, "electronic_energy_to_part_the_unrelaxed_fragments_kJ_per_mol": 430, "their_relaxation_afterwards_kJ_per_mol": {"the rest": -61, "the ligand": -11}}, "ceilings_on_the_rate": {"method": "A rough ceiling, as no path was searched: the equilibrium constant, times the rate at which the two products would rejoin if every collision of hard spheres 5 Å across did so, and at most kT/h. A barrier to rejoining, a change of spin or the need to line up makes the real rate lower, perhaps by powers of ten. It's the forward rate alone, in the high-pressure limit, so a small molecule at a reactor's pressure can be far slower, and a surface far faster. The rates aren't checked against measurements, and an error of 10 kJ/mol changes one 8-fold at 300 °C. The methods share their entropies, whose error can be tenfold too, and isn't in the spread.", "200 °C": {"log10_of_the_rate_per_s": {"ωB97M-V": -19.2, "PBE0-D3(BJ)": -18.4, "r²SCAN-D4": -18.1, "ωB97M(2)": -21.0, "CCSD(T)": -21.0}, "spread_across_methods_in_powers_of_ten": 2.9, "in_ωB97M-V": {"set_by": "the products' parting", "ΔH_kJ_per_mol": 350, "log10_of_the_prefactor_of_exp(−ΔH/RT)_per_s": 19.4}}, "300 °C": {"log10_of_the_rate_per_s": {"ωB97M-V": -12.4, "PBE0-D3(BJ)": -11.8, "r²SCAN-D4": -11.5, "ωB97M(2)": -13.9, "CCSD(T)": -13.9}, "spread_across_methods_in_powers_of_ten": 2.4, "in_ωB97M-V": {"set_by": "the products' parting", "ΔH_kJ_per_mol": 349, "log10_of_the_prefactor_of_exp(−ΔH/RT)_per_s": 19.3}}, "400 °C": {"log10_of_the_rate_per_s": {"ωB97M-V": -7.7, "PBE0-D3(BJ)": -7.1, "r²SCAN-D4": -6.9, "ωB97M(2)": -8.9, "CCSD(T)": -9.0}, "spread_across_methods_in_powers_of_ten": 2.0, "in_ωB97M-V": {"set_by": "the products' parting", "ΔH_kJ_per_mol": 348, "log10_of_the_prefactor_of_exp(−ΔH/RT)_per_s": 19.3}}}, "species": [{"species": "TaF4(NEtMe)", "name": "(ethylmethylamido)tetrafluorotantalum", "formula": "C3H8F4NTa", "spin": "singlet", "starts_relaxed": {"by the learned potential": 32, "by DFT, until clearly higher": 2}, "in_PBE0-D3(BJ)": {"bonds_to_the_centre": [{"ligand": "F", "count": 2, "distances_Å": {"Ta–F": 1.888}, "bond_order": 0.77, "relaxed_force_constant_N_per_m": 398, "ligand's_intrinsic_charge_e": -0.5}, {"ligand": "F", "count": 2, "distances_Å": {"Ta–F": 1.869}, "bond_order": 0.8, "relaxed_force_constant_N_per_m": 420, "ligand's_intrinsic_charge_e": -0.48}, {"ligand": "NEtMe", "count": 1, "distances_Å": {"Ta–N": 1.919}, "bond_order": 1.15, "relaxed_force_constant_N_per_m": 395, "ligand's_intrinsic_charge_e": -0.13}], "angles_degrees": {"F–Ta–F": [86, 87, 88, 89, 135, 167], "F–Ta–N": [96, 112, 113]}, "centre's_charge_e": {"intrinsic": 2.08, "Bader": 3.1}, "dipole_moment_D": 4.36, "highest_filled_level_eV": -7.91, "orbital_gap_eV": 6.07, "zero_point_energy_kJ_per_mol": 313.8, "entropy_at_298_K_J_per_mol_K": 469, "strongest_harmonic_infrared_bands_[cm⁻¹,km/mol]": [[635, 237], [669, 184], [695, 102], [1027, 82], [3031, 66]], "atoms_Å": "Ta 0.000 0.000 0.000; F -0.659 -1.754 0.234; F 1.530 -0.504 0.948; F -1.714 0.586 0.460; F 0.619 1.772 0.185; C -0.097 -2.191 -3.226; C -0.688 -0.886 -2.730; N 0.236 -0.112 -1.901; C 1.322 0.532 -2.617; H 0.177 -2.829 -2.385; H 0.787 -2.026 -3.842; H -0.831 -2.724 -3.834; H -0.996 -0.252 -3.569; H -1.591 -1.093 -2.150; H 1.909 1.154 -1.941; H 0.919 1.176 -3.405; H 1.990 -0.203 -3.071"}}, {"species": "TaF4", "name": "tantalum tetrafluoride", "formula": "F4Ta", "spin": "doublet", "⟨S²⟩_in_ωB97M-V": 0.751, "starts_relaxed": {"by the learned potential": 16, "by DFT, until clearly higher": 5}, "in_PBE0-D3(BJ)": {"bonds_to_the_centre": [{"ligand": "F", "count": 4, "distances_Å": {"Ta–F": 1.857}, "bond_order": 0.85, "relaxed_force_constant_N_per_m": 473, "ligand's_intrinsic_charge_e": -0.47}], "angles_degrees": {"F–Ta–F": [97, 140]}, "centre's_charge_e": {"intrinsic": 1.87, "Bader": 2.7}, "centre's_intrinsic_spin_population": 0.96, "dipole_moment_D": 0.0, "highest_filled_level_eV": -6.6, "orbital_gap_eV": 3.92, "zero_point_energy_kJ_per_mol": 21.7, "entropy_at_298_K_J_per_mol_K": 340, "strongest_harmonic_infrared_bands_[cm⁻¹,km/mol]": [[161, 44], [672, 56], [682, 401]], "atoms_Å": "Ta 0.000 0.000 0.000; F 0.083 1.720 -0.693; F -1.391 0.309 1.191; F 1.829 -0.321 0.011; F -0.521 -1.708 -0.510"}}, {"species": "NEtMe", "name": "ethylmethylaminyl radical", "formula": "C3H8N", "smiles": "CC[N]C", "spin": "doublet", "⟨S²⟩_in_ωB97M-V": 0.754}], "run_times": ["search over shapes, conformers and spins, with the learned potential OrbMol-v2, 3 runs (5 to 17 atoms): 16 to 85 s each on 4 vCPUs (AMD EPYC, Intel Xeon).", "PBE0-D3(BJ) relaxations and vibrations, in the DFT code (17 atoms): 632 s on 8 vCPUs (AMD EPYC).", "single points in four functionals, with PBE0's charges and bond orders, in the DFT code (17 atoms): 235 s on 8 vCPUs (AMD EPYC).", "PBE0-D3(BJ) relaxations and vibrations, in the DFT code, 2 runs (5 to 12 atoms): 32 to 732 s each on 4 vCPUs (AMD EPYC).", "single points in four functionals, with PBE0's charges and bond orders, in the DFT code, 2 runs (5 to 12 atoms): 47 to 60 s each on 4 vCPUs (AMD EPYC).", "PBE0 single points without and with spin–orbit coupling, in the DFT code (17 atoms): 24 s on 8 vCPUs (AMD EPYC).", "CCSD(T) in a triple-zeta basis, and MP2 in a quadruple-zeta one, in the DFT code (17 atoms): 575 s on 32 vCPUs (AMD EPYC).", "PBE0 single points without and with spin–orbit coupling, in the DFT code, 2 runs (5 to 12 atoms): 18 to 33 s each on 4 vCPUs (AMD EPYC).", "CCSD(T) in a triple-zeta basis, and MP2 in a quadruple-zeta one, in the DFT code, 2 runs (5 to 12 atoms): 94 to 168 s each on 8 vCPUs (AMD EPYC).", "PBE0-D3(BJ) single points of the two unrelaxed fragments, in the DFT code (5 atoms): 18 s on 8 vCPUs (AMD EPYC)."]}